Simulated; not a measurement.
{"formula": "ErZnGa", "space_group": "P6_3mc", "property": "electric field gradients and quadrupole couplings", "method": {"name": "r²SCAN", "program": "our DFT code", "known_error": "In our tests on 74 crystals, 83 quadrupole couplings of various elements lay typically 10% from the measured ones, and within 25% four times in five, though small ones can be far off."}, "notes": ["The gradients are for atoms at rest. Vzz is the tensor's principal value of largest size. A coupling is the size of eQVzz/h, for the isotope's tabulated quadrupole moment Q (Stone, IAEA, INDC(NDS)-0833, 2021).", "In our tests on five metals of lanthanides with 4f in the core, each relaxed in both codes, our DFT code's and VASP's gradients at atoms other than the lanthanide and Pt differed by up to a quarter, and small ones and their asymmetries by more.", "Any hyperfine field from the 4f moments of Er is left out.", "The remaining notes are on the crystal's structure and ground state.", "Er is calculated as trivalent, with its 4f electrons held in the core, so their moment and levels are left out. Its PAW file is pslibrary's, regenerated with an added f projector that was set by agreement with VASP."], "caution": "Some of these results are doubtful; see the notes after them.", "values": {"sites": {"Er": {"Vzz_1e21_V_per_m2": null}, "Zn": {"Vzz_1e21_V_per_m2": 3.83, "asymmetry": 0.0, "isotope": "67Zn", "quadrupole_coupling_size_MHz": 11.3, "highest_NQR_line_MHz": 3.39}, "Ga": {"Vzz_1e21_V_per_m2": 4.2, "asymmetry": 0.0, "Vzz_axis": "along c", "isotope": "69Ga", "quadrupole_coupling_size_MHz": 17.4, "highest_NQR_line_MHz": 8.69}}}, "structure": {"cell": {"a": 4.351, "c": 7.054}, "sites": [["Er", "2a", 0, 0, 0], ["Zn", "2b", "1/3", "2/3", 0.2098], ["Ga", "2b", "1/3", "2/3", 0.7845]], "relaxed_in": "r²SCAN", "starting_structure": "a calculated one from the Materials Project"}, "ground_state": {"method": "r²SCAN", "program": "our DFT code", "energy_above_hull_meV_per_atom": 0, "magnetic_order_without_4f_moments": "none"}, "notes_on_the_results": {"notes": ["In 10²¹ V/m², Vzz comes out as −6.72 (asymmetry 0.00) at Er. That isn't given as a value, since the 4f electrons are frozen as a round shell, which leaves out their own gradient.", "By Löwdin's projections, Ga's p orbital along the axis of Vzz holds 0.95 electrons, and the two across it 1.04 each on average. These counts move charge from anions to cations, so they compare only between sites with like neighbours, and to about 0.03 electron. In our tests an imbalance of under 0.2 electron followed the gradient poorly.", "At Zn, a coarser mesh of k-points may change the gradient by up to a quarter, or by 0.04 × 10²¹ V/m² where it is small.", "The remaining notes are on the crystal's structure and ground state.", "Learned potentials relaxed some other structures of this formula and put them higher, and DFT didn't calculate them, so one may still be lower."]}, "run_times": {"this_property": ["Our DFT code, r²SCAN single point with electric field gradients (6 atoms, 4,332 k-points): 16 s on 16 vCPUs (AMD EPYC).", "Our DFT code, r²SCAN single point with electric field gradients (6 atoms, 2,025 k-points): 33 s on 4 vCPUs (AMD EPYC).", "Our DFT code, r²SCAN single point (6 atoms, 1,008 k-points): 18 s on 4 vCPUs (AMD EPYC).", "Together these used 7.7 vCPU-minutes."]}}